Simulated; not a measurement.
{"step": "O–H → H on another O, sought towards the channel's middle, in a cell of charge +1", "site": "one of the stack's own O atoms", "place": "2.1 Å into the amorphous Al₂O₃ from interface 2, amorphous In₃GaZn₂O₈ over amorphous Al₂O₃", "stack": "amorphous Al₂O₃ on amorphous In₃GaZn₂O₈", "series": ["a proton's hop in amorphous Al₂O₃, towards the channel's middle, in a stack of amorphous Al₂O₃ on amorphous In₃GaZn₂O₈, by its depth at interface 2, amorphous In₃GaZn₂O₈ over amorphous Al₂O₃"], "model": "The clean cell has 270 atoms and is 11.0 × 11.0 Å in the plane. It repeats 15 Å of amorphous In₃GaZn₂O₈ and 12 Å of amorphous Al₂O₃, with no vacuum. The periodic stack has 15 Å of amorphous In₃GaZn₂O₈ and 12 Å of amorphous Al₂O₃, with two abrupt interfaces and no hydrogen. Both glasses were melted and quenched together, with walls to keep their cations from mixing, on the learned potential NEP89, and then annealed on the learned potential PET-MAD, while a restraint kept the layers from polarising along the normal. This one was chosen from 8 that r²SCAN relaxed, by their energies, gaps, built-in fields and odd coordinations. It was quenched as InGaZnO₄, and In then replaced half of the Ga, evenly in depth and on the sites with more neighbours. r²SCAN aged it by keeping whichever of 882 local disturbances lowered it, and relaxed its atoms and its period at a fixed area. The glass rearranged on that replacement, with atoms moving by up to 2.1 Å, so a site may have other neighbours than in the InGaZnO₄ stack. It is one model of many possible local structures.", "method": "Plane-wave PAW DFT in our DFT code, with waves that fade out about a cutoff of 510 eV and end at 561, the one k-point (¼, ¼, ¼) and 0.01 eV of Gaussian smearing. A model of springs sketched routes for this step, with its possible partners and the sides from which they meet. A learned potential followed those, and proposed 4 routes. The meta-GGA r²SCAN took a single point at each one's top, and relaxed the ends of the lowest 2, with all atoms free in a fixed lattice. It ran a climbing-image nudged elastic band of five inner images on 1 of them. The screened hybrid HSE06 then relaxed that route's ends and band again. The values in the double range-separated hybrid HISS are single points on HSE06's structures. A charge's periodic images are removed by this study's own solution of Komsa and Pasquarello's model for layered dielectrics. A band edge is the bulk's in the same functional, lined up by the potential in its layer. Every functional's start, top and end were solved with a search for lower electronic states. This is one step at one site of one model, and another mechanism can be lower. The energies have no vibrations, tunnelling or temperature.", "known_errors": "Against 10 measured activation energies of H₂'s reaction with dangling bonds and of the H's loss, with zero-point terms, HSE06 was 0.35 eV off on average (16% of their size). That missed our marks, but beat predicting no change between like cases. The others' mean misses were: HISS 0.36 eV (17%), r²SCAN 0.39 eV (18%). At the Si and Ge of a channel, its barriers counted from H₂ in the gas were on average 0.33 eV too low (21%), and its energies to free an H atom 0.48 eV too high (18%). Some of the measured barriers count from H₂ dissolved in the oxide, which could move that first error by 0.1 eV (6%) either way. Those are all in Si, SiGe, SiC or SiO₂, and no other material's, passivant's or step's energy was checked. In 162 cases drawn at random, a wider search from another seed found a top over 0.1 eV lower in r²SCAN for 11, by up to 1.05 eV (65% of its barrier). In 124 cases, VASP's r²SCAN barrier on the same structures differed by 0.01 eV on average (0.9%).", "notes": ["In HSE06 the program warned that an end may lie above its minimum, which would make the barrier from it too low.", "The two paths differ in whether Ga15–O203 changes, so some of the functionals' spread may come from that."], "conventions": "The reaction energy is the end's less the start's. Each is this route's own local minimum, with the reactants or the products side by side, and their lowest form can lie well under it. Atoms keep their numbers in the clean stack, but for added ones and the site's own H, which follow those, and z runs across the layers. Each near atom is given in one periodic image, so a bond may cross the cell's edge. An IAO charge is an atom's charge in our DFT code's intrinsic atomic orbitals. This thin cell's gap is wider than the bulk's, so it can hold a carrier on atoms that it would leave in a thick layer.", "bonds_in_HSE06": {"broken": ["Zn46–O136", "O73–H271", "O134–Al171"], "formed": ["Zn46–O77", "O118–H271", "Al161–O255"]}, "barrier_eV": {"HSE06": 0.83, "HISS": 0.84, "r²SCAN": 0.79}, "reverse_barrier_eV": {"HSE06": 0.25, "HISS": 0.24, "r²SCAN": 0.28}, "reaction_energy_eV": {"HSE06": 0.57, "HISS": 0.6, "r²SCAN": 0.51}, "agreement_of_the_functionals": {"spread_of_the_barrier": "0.05 eV, or 6% of HSE06's barrier", "all_give_the_reaction_energy_one_sign": true}, "paths": {"HSE06": {"distance_along_it_angstrom": [0.0, 0.79, 1.75, 2.62, 3.51, 4.36, 5.31], "uncorrected_energy_eV": [0.0, 0.0, 0.25, 0.41, 0.86, 0.6, 0.61], "lengths_angstrom": {"Zn46–O77": [2.67, 2.16, 2.16, 2.15, 2.09, 2.11, 2.14], "Zn46–O136": [2.24, 2.91, 2.93, 2.98, 3.02, 3.02, 3.02], "O73–H271": [1.02, 1.01, 0.96, 0.97, 1.17, 1.85, 2.01], "O118–H271": [3.16, 3.14, 2.57, 2.11, 1.3, 0.99, 0.98], "O134–Al171": [2.14, 2.24, 2.22, 2.21, 2.21, 2.3, 2.48], "Al161–O255": [2.46, 2.39, 2.1, 2.02, 1.96, 1.97, 1.99]}}, "r²SCAN": {"distance_along_it_angstrom": [0.0, 0.63, 1.44, 2.24, 3.02, 3.54, 4.01], "uncorrected_energy_eV": [0.0, 0.0, 0.19, 0.29, 0.81, 0.57, 0.55], "lengths_angstrom": {"Ga15–O203": [2.64, 2.58, 2.6, 2.62, 2.6, 2.56, 2.29], "Zn46–O77": [2.64, 2.21, 2.18, 2.19, 2.16, 2.15, 2.16], "Zn46–O136": [2.27, 2.8, 2.86, 2.85, 2.91, 2.92, 2.99], "O73–H271": [1.02, 1.01, 0.97, 0.98, 1.26, 1.84, 2.0], "O118–H271": [3.15, 3.14, 2.66, 2.15, 1.25, 1.0, 0.99], "O134–Al171": [2.21, 2.34, 2.42, 2.46, 2.49, 2.48, 2.51], "Al161–O255": [2.4, 2.35, 2.13, 2.03, 1.98, 1.98, 1.99]}}}, "hydrogen's_vibrations_in_r²SCAN": {"moving_atoms_with_all_others_held": ["H271"], "harmonic_modes_per_cm": {"start": [949, 1307, 2580], "top": ["1070i", 1348, 1470], "end": [878, 999, 3278]}, "zero_point_energy_to_add_eV": {"barrier": {"H": -0.125, "D": -0.088}, "reverse_barrier": {"H": -0.145, "D": -0.102}, "reaction_energy": {"H": 0.02, "D": 0.014}}}, "rates": {"about": "Estimates as (kT/h) exp(−barrier/kT), with any zero-point term above, and with no entropy or tunnelling. They are for atoms that already lie as at that end, so the supply of a reactant isn't in them. A barrier under 0.15 eV has none, nor has a path with no top between its ends, or an end that is held or that lies over a dip. The isotope ratio is from the harmonic partition functions of the modes above. An error of 0.1 eV is a factor of 18 at 125 °C, and of 6 at 400 °C.", "forward at 125 °C": {"log10_per_second": {"HSE06": 4.0, "HISS": 3.9, "r²SCAN": 4.5}, "spread_in_decades": 0.6, "rate_over_that_with_D_for_every_moving_H": 3.0}, "forward at 400 °C": {"log10_per_second": {"HSE06": 7.9, "HISS": 7.8, "r²SCAN": 8.2}, "spread_in_decades": 0.4, "rate_over_that_with_D_for_every_moving_H": 2.0}}, "electrons_in_HSE06": {"gap of amorphous In₃GaZn₂O₈, eV": 2.26, "start": {"iao_charges": {"H271": 0.38, "O73": -0.81, "O118": -0.88}}, "top": {"iao_charges": {"H271": 0.37, "O73": -0.84, "O118": -0.85}}, "end": {"iao_charges": {"H271": 0.4, "O73": -0.95, "O118": -0.75}}}, "ends_in_HSE06": {"start": [{"atom": "H271", "bonds_angstrom": {"O73": 1.016}}, {"atom": "O73", "bonds_angstrom": {"H271": 1.016, "Al160": 1.78, "Al166": 1.812}, "bond_angles_degrees": [104.5, 113.0, 140.9]}, {"atom": "O118", "bonds_angstrom": {"Al191": 1.773, "Al143": 1.885, "In27": 2.13}, "bond_angles_degrees": [95.8, 123.7, 139.6]}], "end": [{"atom": "H271", "bonds_angstrom": {"O118": 0.982}}, {"atom": "O73", "bonds_angstrom": {"Al160": 1.712, "Al166": 1.729}, "bond_angles_degrees": [135.1]}, {"atom": "O118", "bonds_angstrom": {"H271": 0.982, "Al191": 1.844, "Al143": 2.195, "In27": 2.424}, "bond_angles_degrees": [90.5, 95.7, 101.7, 110.1, 111.9, 145.8]}]}, "near_atoms_in_HSE06_angstrom": {"start": {"H271": [0.26, 0.54, -1.42], "O73": [0.73, 1.2, -0.81], "O118": [-0.31, -1.9, 0.51], "Al191": [-0.24, -1.93, -1.26], "Al160": [2.35, 0.51, -0.56], "Al166": [-0.18, 2.76, -0.61], "O255": [-0.1, -0.54, -2.35], "O89": [2.29, -0.61, 0.76], "O257": [-0.42, -0.04, 2.79], "Ga5": [1.45, 0.03, 2.43], "In27": [-1.72, -1.52, 2.07], "O209": [-1.5, 2.79, 0.51], "O135": [1.21, 1.89, 1.88], "O86": [1.24, -2.89, -1.12], "O123": [-2.49, 1.08, -2.06], "O244": [2.9, -0.37, -2.0], "Al175": [-1.44, 0.27, -3.21], "Al143": [1.37, -2.7, 0.79], "O139": [-0.69, 2.96, -2.25], "O96": [1.71, -2.06, 2.51], "O235": [-1.59, -2.89, -1.82], "O194": [3.23, 1.91, 0.0], "O208": [1.1, 3.86, -0.03], "Al161": [2.02, -0.59, -3.59], "O136": [0.88, -4.51, 1.01], "Zn46": [2.7, -5.01, 2.22], "O77": [4.58, 5.23, 3.96], "Al171": [-5.48, -1.62, -7.57], "O134": [5.27, -0.83, -9.55]}, "top, those over 0.1 Å from the start": {"H271": [0.0, 0.0, 0.0], "O73": [0.56, 0.95, -0.38], "O118": [-0.43, -1.2, 0.24], "Al191": [-0.17, -1.81, -1.38], "Al160": [2.29, 0.53, -0.46], "Al166": [-0.21, 2.55, -0.57], "O255": [0.06, -0.59, -2.65], "O89": [2.51, -0.32, 1.04], "O257": [-0.32, 0.03, 2.79], "Ga5": [1.53, 0.35, 2.5], "In27": [-1.63, -1.42, 2.02], "O135": [1.28, 2.16, 2.1], "O244": [2.82, -0.36, -1.9], "Al143": [1.58, -3.09, 0.73], "O139": [-0.65, 2.85, -2.21], "O96": [1.71, -2.29, 2.3], "O194": [3.18, 2.01, -0.07], "O208": [1.05, 3.73, -0.08], "Al161": [1.83, -0.58, -3.49], "O136": [0.79, -4.65, 0.87], "Zn46": [3.3, -4.91, 2.54]}, "end, those over 0.1 Å from the start": {"H271": [-0.12, -0.55, 0.35], "O73": [0.63, 1.07, -0.57], "O118": [-0.31, -1.51, 0.31], "Al191": [-0.13, -1.85, -1.49], "Al166": [-0.15, 2.61, -0.58], "O255": [0.07, -0.61, -2.69], "In27": [-1.81, -1.54, 2.22], "O135": [1.29, 1.94, 2.04], "Al143": [1.47, -2.71, 0.74], "O96": [1.62, -2.06, 2.45], "Al161": [1.87, -0.54, -3.54], "O136": [0.75, -4.38, 0.88], "Zn46": [3.25, -4.86, 2.52], "Al171": [-5.5, -1.65, -7.45], "O134": [5.17, -0.77, -9.75]}}, "other_routes_in_r²SCAN": ["Its end relaxed to the start's bonds, or most of the way."], "run_times": ["r²SCAN relaxation in our DFT code (270 atoms): 64 s on 16 vCPUs (AMD EPYC).", "r²SCAN single point with a search for lower states in our DFT code, 4 runs (270 to 271 atoms): 129 to 251 s each on 16 vCPUs (AMD EPYC).", "sketches of the reaction's routes from a model of springs: 3 s on 2 vCPUs (AMD EPYC).", "searches for saddles and their ends with a learned potential, and not DFT (271 atoms): 25 s on one shared H100.", "r²SCAN single point in our DFT code, 4 runs (271 atoms): 51 to 66 s each on 16 vCPUs (AMD EPYC).", "r²SCAN relaxation of a reaction's end in our DFT code, 4 runs (271 atoms): 120 to 269 s each on 16 vCPUs (AMD EPYC).", "r²SCAN elastic band in our DFT code (271 atoms): 1,084 s on 16 vCPUs (AMD EPYC).", "HSE06 relaxation in our DFT code (270 atoms): 32 s on one H200.", "HSE06 single point with a search for lower states in our DFT code (270 atoms): 598 s on 32 vCPUs (AMD EPYC).", "HSE06 relaxation of a reaction's end in our DFT code, 2 runs (271 atoms): 15 to 16 s each on one H200.", "HSE06 elastic band in our DFT code (271 atoms): 168 s on one H100.", "HSE06 single point with a search for lower states in our DFT code, 2 runs (271 atoms): 36 to 39 s each on one H200.", "HSE06 single point with a search for lower states in our DFT code (271 atoms): 40 s on one H100.", "HISS single point with a search for lower states in our DFT code, 2 runs (271 atoms): 55 to 57 s each on one H100.", "HISS single point with a search for lower states in our DFT code (270 atoms): 909 s on 32 vCPUs (Intel Xeon).", "HISS single point with a search for lower states in our DFT code (271 atoms): 56 s on one H200.", "r²SCAN displacements of hydrogen in our DFT code, 3 runs (271 atoms): 216 to 240 s each on 16 vCPUs (AMD EPYC)."]}